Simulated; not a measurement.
{"formula": "TiTaV2O6", "space_group": "P1", "property": "band gap", "method": {"name": "HSE06, without phonons or spin–orbit coupling, but for the values that name the coupling", "program": "dft", "known_error": "In our tests on seven magnetic oxides of Ti or V, HSE06's gap was 0.9 to 2.2 eV wider than the measured one."}, "notes": ["Whether the gap is direct is judged in the zone of the magnetic cell, which is twice as large as the crystal's primitive cell and folds its bands.", "HSE06 can hold up moments and open a false gap in a compound that is really a metal, as many with one d electron or a mixed valence are.", "That is with the moments along c, and is only an estimate, since a magnet's band edges may be other states in the two methods.", "The remaining notes are on the crystal's structure and ground state.", "r²SCAN+U can choose the wrong magnetic order, or give one to a crystal that really has none.", "With a U, an order of the d orbitals can distort a crystal far more than it really does."], "caution": "The crystal's structure or ground state is in some doubt; see the notes after the results.", "values": {"band_gap_eV": 2.07, "gap_type": "indirect", "least_direct_gap_eV": 2.23, "band_gap_with_spin_orbit_eV": 2.02, "sizes_of_the_largest_moments_within_atomic_spheres_μB": {"V": 2.12, "Ti": 0.67}}, "structure": {"cell": {"a": 5.17, "b": 5.182, "c": 5.594, "alpha": 89.44, "beta": 62.53, "gamma": 60.09}, "sites": [["Ti", "1a", 0, 0, 0], ["Ta", "1a", 0.9937, 0.4996, 0.4954], ["V", "1a", 0.3836, 0.3073, 0.9068], ["V", "1a", 0.388, 0.8087, 0.4067], ["O", "1a", 0.1645, 0.6049, 0.699], ["O", "1a", 0.171, 0.7216, 0.2022], ["O", "1a", 0.4913, 0.122, 0.2115], ["O", "1a", 0.5226, 0.8819, 0.6952], ["O", "1a", 0.8875, 0.3962, 0.2108], ["O", "1a", 0.8929, 0.2248, 0.7027]], "relaxed_in": "r²SCAN+U (U = 1.4 eV on Ti and 1 eV on V)", "starting_structure": "a calculated one from the Alexandria database"}, "ground_state": {"method": "r²SCAN+U", "program": "dft", "energy_above_hull_meV_per_atom": 22, "band_gap_eV": 1.25, "band_gap_with_spin_orbit_eV": 1.19, "magnetic_order": "antiferromagnetic"}, "notes_on_the_results": {"notes": ["The gap with spin–orbit coupling is HSE06's, less the 0.05 eV that the coupling takes from the gap in r²SCAN+U on this structure.", "The remaining notes are on the crystal's structure and ground state.", "The crystal's relaxation began in space group R3 with 10 atoms in the primitive cell, and didn't keep that symmetry.", "The lowest calculated mixture of competing phases rests on the fitted energy of V, with which that metal's compounds are usually off by 0.1 eV for each of its atoms, and seldom by over 0.3. Alloys and other metal-rich compounds of V are left out in r²SCAN+U, and one of them might lower the mixture."]}, "run_times": {"this_property": ["HSE06 single point with band energies (20 atoms, 32 k-points, bands at 4 k-points, spin-polarised): 94 s on 16 vCPUs (AMD EPYC)."]}}